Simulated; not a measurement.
{"step": "Al(CH3)F* → Al(CH3)* + F*", "face": "Al₃Ti(110)", "about": "Part of a network of reactions for the thermal atomic layer deposition of Al3Ti on itself. The slab was cut from the crystal at rev-vdW-DF2's lattice (a = 3.833, c = 8.610 Å), and is 8.1 Å thick, with its lowest 57% of atoms held and Al outermost. In rev-vdW-DF2 it had the lowest surface energy of 23 endings of 9 low-index faces that aren't polar, each in its smallest cell, at chemical potentials midway between those of the film's equilibria with its two neighbouring solids. In rev-vdW-DF2's tests of this slab with Cl, CO and an adatom, a finer k-mesh than the energies' moved an energy of adsorption by up to 0.03 eV (1.9%), a wider cell (where the site was the same) by 0.007 eV (0.5%), and more held layers by 0.07 eV (4.5%), where the percentages are of those energies' mean size.", "method": "Plane-wave PAW DFT in our DFT code. rev-vdW-DF2 made the structures and vibrations, from starts that learned potentials proposed, and r²SCAN+rVV10, optB88-vdW and RPBE are single points on those structures. optB88-vdW is close kin to rev-vdW-DF2, so their agreement shows little, and RPBE has no dispersion, so it binds large fragments too weakly. A star marks what is adsorbed. Each fragment is alone in its cell on a clean face, where a film that grows is crowded and rough. Energies are electronic, with no zero-point energy unless they say so. The slab is Al66Ti18, with its lowest 48 atoms held, in a cell of 1.40 nm² by 25 Å, with a dipole correction. Its k-mesh is 2×2 shifted for structures and 3×3 shifted for energies, which are extrapolated from a Gaussian smearing of 0.2 eV. Each energy had a search for lower electronic states. rev-vdW-DF2's also tested for a magnet, and the other methods have spin only where it found one. Wavenumbers are with the slab held still, so by the reduced mass the stretch of a bond to one of its atoms is too low, by up to about half where that atom is much the lighter. Reactants and products are each at their lowest found, and apart, from runs that aren't among those timed here. Atoms count as bonded within 1.22 times the sum of their covalent radii plus 0.1 Å, and hollows of different stacking aren't told apart.", "search": "The learned potential PET-MAD began 18 scans and 40 guesses with the bonds half made, and refined the lowest, which it also tried at 24 other places. Another learned potential climbed from 32 copies of the lowest tops. DFT tried 2 of the lowest paths, and a lower one may exist. Moves between sites and conformers are taken to be faster than the step. One calculator jumped between all these structures, which is the likely cause of any warning on its trajectory's energy.", "known_errors": ["Against 15 barriers of small molecules on Ru, Rh, Ir and NiAl, derived from measurements (three are those of functionals that match molecular beams, one of them RPBE), the mean absolute error was 0.41 eV (46% of the mean size) in rev-vdW-DF2, 0.50 (55%) in r²SCAN+rVV10, 0.35 (39%) in optB88-vdW and 0.16 (18%) in RPBE. On average rev-vdW-DF2 put the 7 from the gas 0.56 eV (77%) too low, the 5 splittings on the surface 0.29 eV (31%) too low and the 3 recombinations 0.28 eV (22%) too high. In rev-vdW-DF2, 29 differences between them of over 0.2 eV (0.87 on average) were 58% off, and 86% had the right sign. So rev-vdW-DF2 missed our pass mark (0.2 eV and 25%, with differences under 50% off and 85% right in sign). RPBE met it. Trends between faces are barely tested. No measured case had a halogen, a precursor or a large ligand, or was on Mo or a silicide.", "In all 26 whole reactions that were checked against tabulated enthalpies (of metal halides, carbonyls and RuO₄), all four methods put the way from the gaseous precursor to the film too far uphill, by a mean 1.6 to 1.9 eV a molecule (47% to 57% of the mean size). Their spread doesn't show this error, and how it's shared among the steps is unknown.", "A random 162 steps were searched again on PET-MAD alone, about three times as hard and from another seed. In rev-vdW-DF2 its top was over 0.1 eV lower (about 14% of a typical barrier) in 24, and that much higher in 11. Only 10 of the lower ones were converged saddles that lead to the products, and those were at most 0.5 eV lower.", "As a test of the program alone, VASP made r²SCAN+rVV10 single points on the same structures for 1099 steps of smaller fragments without spin. Its barriers differed from our DFT code's by a mean 0.004 eV (0.6% of their mean size), and by at most 0.03."], "outcome": "The top is a saddle that was converged on DFT's forces, with a negative curvature along its mode. DFT relaxations from its two sides gave the structures before and after it. Those could stop at 0.05 eV/Å, so either may be a shelf and no true minimum.", "top_above_the_reactants_eV": {"rev-vdW-DF2": 0.51, "r²SCAN+rVV10": 0.6, "optB88-vdW": 0.52, "RPBE": 0.5, "range": "0.10 eV, 19% of their mean size (0.09 eV without RPBE)"}, "reaction_energy_eV": {"rev-vdW-DF2": 0.44, "r²SCAN+rVV10": 0.47, "optB88-vdW": 0.46, "RPBE": 0.41, "range": "0.06 eV, 13% of their mean size (0.03 eV without RPBE)", "signs": "agree"}, "rates": {"about": "By transition-state theory, at kT/h over the highest in free energy of the top and the two sides, with no tunnelling, diffusion or count of equivalent paths. Where two fragments meet, a constant is per site, and is to be multiplied by both coverages. The adsorbate's atoms vibrate harmonically on a rigid slab, with imaginary modes and those under 50 cm⁻¹ raised to that, which understates the entropy of what is loosely bound.", "°C": [200, 300, 400], "forward": {"rev-vdW-DF2_zero_point_change_to_the_top_eV": -0.02, "rev-vdW-DF2_prefactor_over_the_top_at_300_°C_per_s": "1.1e+13", "log10_rate_constant_per_s": {"rev-vdW-DF2": [7.8, 8.8, 9.4], "r²SCAN+rVV10": [6.9, 8.0, 8.7], "optB88-vdW": [7.7, 8.6, 9.3], "RPBE": [7.9, 8.8, 9.5], "range": [1.0, 0.8, 0.8], "range_without_RPBE": [0.9, 0.8, 0.7]}}, "backward": {"rev-vdW-DF2_zero_point_change_to_the_top_eV": -0.01, "rev-vdW-DF2_prefactor_over_the_top_at_300_°C_per_s": "3.6e+12", "log10_rate_constant_per_s": {"rev-vdW-DF2": [11.9, 12.0, 12.1], "r²SCAN+rVV10": [11.2, 11.5, 11.7], "optB88-vdW": [11.9, 12.1, 12.1], "RPBE": [11.6, 11.8, 11.9], "range": [0.7, 0.6, 0.4], "range_without_RPBE": [0.7, 0.6, 0.4]}}}, "in_rev-vdW-DF2": {"apart": {"Al(CH3)F*": "Al to 4 Al and 1 Ti; F to 1 Al", "Al(CH3)*": "Al to 4 Al and 1 Ti", "F*": "F to 2 Al"}, "along_the_path": {"before": {"eV_against_the_top_on_the_structures_mesh": -0.5, "parting_Al1–F6_Å": 1.88, "bonded": "Al to 4 Al and 1 Ti; F to 1 Al"}, "top": {"eV_against_the_top_on_the_structures_mesh": 0.0, "parting_Al1–F6_Å": 2.7, "bonded": "Al to 4 Al and 1 Ti; F to 2 Al"}, "after": {"eV_against_the_top_on_the_structures_mesh": -0.04, "parting_Al1–F6_Å": 2.81, "bonded": "Al to 4 Al and 1 Ti; F to 2 Al"}}, "at_the_top": {"bonds_to_the_slab_Å": {"Al1–Ti(s)": [2.56], "Al1–Al(s)": [2.81, 2.86, 2.95, 3.08], "F6–Al(s)": [1.81, 2.29]}, "own_bonds_Å": {"Al1–C2": 1.97, "C2–H3": 1.1, "C2–H4": 1.1, "C2–H5": 1.1}, "bader_charge_e": -0.96, "bader_charges_e": {"Al1": 0.71, "C2": -0.73, "H3": 0.01, "H4": 0.02, "H5": 0.01, "F6": -0.97}, "work_function_eV": {"clean": 4.3, "with_it": 4.31}, "d_band_centre_of_the_bonded_atoms_when_clean_eV": 1.23, "largest_move_of_a_slab_atom_Å": 0.15, "wavenumbers_cm-1": "90i 28 45 86 122 136 176 215 410 615 627 643 1166 1393 1395 2931 3005 3022", "structure_Å": "Al1 0.00 0.00 1.27; C2 -0.22 0.11 3.22; H3 -1.28 0.32 3.48; H4 0.07 -0.83 3.70; H5 0.39 0.93 3.65; F6 0.55 -2.63 1.52; Ti(s) 0.22 -0.08 -1.27; Al(s) 1.61 2.11 -0.02; Al(s) -1.15 -2.30 0.02; Al(s) -1.18 2.18 -0.04; Al(s) 1.64 -2.33 0.11"}}, "run_times": ["a search for a fragment's poses with the learned potential PET-MAD (90 atoms): 602 s on 16 vCPUs (Intel Xeon).", "a search for a step's saddles with the learned potential PET-MAD (90 atoms): 880 s on 16 vCPUs (AMD EPYC).", "rev-vdW-DF2 search for a saddle and its ends in our DFT code, with the learned potential PET-MAD choosing the steps (90 atoms): 1,188 s on 16 vCPUs (Intel Xeon).", "rev-vdW-DF2 relaxation of a slab in our DFT code (84 atoms): 22 s on 16 vCPUs (AMD EPYC).", "rev-vdW-DF2 single point on a slab in our DFT code, with a search for lower electronic states, 3 runs (84 to 90 atoms): 16 to 298 s each on 16 vCPUs (AMD EPYC, Intel Xeon).", "r²SCAN+rVV10 single point on a slab in our DFT code, with a search for lower electronic states, 2 runs (84 to 90 atoms): 87 to 235 s each on 16 vCPUs (AMD EPYC).", "optB88-vdW single point on a slab in our DFT code, with a search for lower electronic states, 2 runs (84 to 90 atoms): 23 to 33 s each on 16 vCPUs (AMD EPYC).", "RPBE single point on a slab in our DFT code, with a search for lower electronic states, 2 runs (84 to 90 atoms): 21 to 24 s each on 16 vCPUs (AMD EPYC).", "searches for saddles and their ends with a learned potential, and not DFT (90 atoms): 38 s on one shared H100.", "rev-vdW-DF2 force constants of an adsorbate by finite differences in our DFT code (90 atoms): 426 s on 16 vCPUs (AMD EPYC)."]}